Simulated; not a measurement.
{"formula": "Sr(N3)2", "space_group": "Fddd", "property": "relaxed structure and ground state", "method": {"name": "revPBE+D3", "program": "dft", "in_general": "The crystal is relaxed with density functional theory in a plane-wave PAW code, using revPBE+D3, with spin. That is revPBE, a GGA functional, with the D3(BJ) correction for dispersion forces. DFT starts from a learned potential's guess (PET-MAD or PET-OMat) where that lies near the starting structure, and from the starting structure too where the guess goes far. A few collinear magnetic orders are tried wherever a moment survives, and the relaxation keeps the starting symmetry unless such an order lowers it. All this is at 0 K, for perfectly ordered crystals, without zero-point energy, spin–orbit coupling or a Hubbard U."}, "structure": {"origin_choice": 2, "cell": {"a": 6.221, "b": 11.633, "c": 11.867}, "sites": [["Sr", "8a", 0.125, 0.125, 0.125], ["N", "16g", 0.125, 0.125, 0.4984], ["N", "32h", 0.023, 0.3113, 1.0003]], "relaxed_in": "revPBE+D3", "starting_structure": "a measured one from the Crystallography Open Database", "before_relaxation": {"space_group": "Fddd", "origin_choice": 2, "cell": {"a": 6.12, "b": 11.546, "c": 11.826}, "sites": [["Sr", "8a", 0.125, 0.125, 0.125], ["N", "16g", 0.125, 0.125, 0.4996], ["N", "32h", 0.0222, 0.3099, 0.9991]]}}, "values": {"volume_Å3_per_atom": 15.34, "density_g_per_cm3": 2.66, "formation_energy_eV_per_atom": -0.185, "band_gap_eV": 3.75, "least_direct_gap_eV": 3.77, "magnetic_order": "none"}, "measured": ["Measured at an unlisted temperature: a = 6.120 Å, b = 11.546 Å and c = 11.826 Å (Reckeweg and Simon, Zeitschrift für Naturforschung B 58, 1097, 2003; COD 7222771). The relaxed volume is 2.8% larger. In the measured cell, the relaxed fractional coordinates put every atom within 0.03 Å of its measured place."], "notes_on_the_results": {"notes": ["Relaxed Sr(N₃)₂: space group Fddd, 14 atoms in the primitive cell, 15.34 Å³ per atom, 2.66 g/cm³", "Neighbours: Sr has 8 N (4 at 2.70 and 4 at 2.75 Å) [SrN₈ square antiprism; 4 more N at 3.45 Å]. N1 has 2 N at 1.18 Å (179° apart). N2 has 1 N at 1.18 Å and 2 Sr at 2.70 and 2.75 Å.", "Formation energy: −0.185 eV per atom, from fcc Sr (space group Fm-3m) and N₂ molecules.", "Magnetism: no moments survive from a start with parallel spins.", "Band gap (revPBE+D3): 3.75 eV, indirect, from the zone-boundary point k = (0.5, 0.5, 0.5) to Γ. The least direct gap is 3.77 eV, at Γ. Here k is in the reciprocal axes of the conventional cell."]}, "run_times": {"this_calculation": ["revPBE+D3 single point, 2 runs (14 atoms): 8 s (45 k-points, spin-polarised) and 18 s (192 k-points) on 4 vCPUs (AMD EPYC).", "revPBE+D3 relaxation (14 atoms, 45 k-points, 6 steps): 6 s on 4 vCPUs (AMD EPYC).", "revPBE+D3 single point with band energies, 2 runs (14 atoms, 45 k-points): 3 s (bands at 11 k-points) and 14 s (bands at 58 k-points) on 4 vCPUs (AMD EPYC).", "s-dftd3, D3 dispersion energies at several volumes (14 atoms): 1 s on 4 vCPUs (Intel Xeon).", "Together these used 3.3 vCPU-minutes."]}}